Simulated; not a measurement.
{"formula": "C11H8AuCl2N", "space_group": "Cc", "property": "refractive index and optical absorption", "method": {"name": "r²SCAN+rVV10 by independent particles, moved to HSE06's gap, without excitons, local fields, phonons or spin–orbit coupling", "program": "dft", "known_error": "In our tests on three crystals of molecules or rare-gas atoms the refractive index was 6 to 9% too high, partly because their relaxed cells are denser than the measured ones."}, "notes": ["Local fields, which are strong in a molecule or a molecular ion, would lower the index most along its bonds, and can halve the birefringence. If p, d or f levels of Au form a band edge, spin–orbit coupling mixes them, which can brighten a weak or forbidden transition, though not one that parity forbids, and can shrink the spread between polarisations.", "The onsets rest on HSE06's gap, which is too narrow in such crystals, and leave out excitons, which lower a real edge and so take back much of that error, or reverse it. In our two tests, that gap lay 0.3 and 0.4 eV above the measured edge of absorption.", "Coordinates of k are in the reciprocal axes of the conventional cell.", "The remaining notes are on the crystal's structure and ground state.", "In a crystal of molecules, the gap in r²SCAN+rVV10 was typically 35 to 45% narrower than by G₀W₀ in our tests."], "structure": {"cell": {"a": 14.044, "b": 10.048, "c": 7.336, "beta": 93.78}, "sites": [["N", "4a", 0.0028, 0.1747, 0.0056], ["H", "4a", 0.0571, 0.4915, 0.9242], ["H", "4a", 0.1219, 0.2595, 0.9064], ["H", "4a", 0.1659, 0.4264, 0.2532], ["H", "4a", 0.2373, 0.3532, 0.6981], ["H", "4a", 0.2541, 0.2207, 0.1923], ["H", "4a", 0.3031, 0.1739, 0.6266], ["H", "4a", 0.3932, 0.0222, 0.0353], ["H", "4a", 0.4164, 0.2334, 0.0791], ["Au", "4a", 0.0486, 0.0178, 0.4856], ["C", "4a", 0.0154, 0.4075, 0.9652], ["C", "4a", 0.0524, 0.2803, 0.9551], ["C", "4a", 0.2364, 0.4333, 0.2026], ["C", "4a", 0.2766, 0.4435, 0.673], ["C", "4a", 0.286, 0.317, 0.1683], ["C", "4a", 0.368, 0.4358, 0.6091], ["C", "4a", 0.3744, 0.1856, 0.581], ["C", "4a", 0.3774, 0.3236, 0.1048], ["C", "4a", 0.4142, 0.3117, 0.5682], ["C", "4a", 0.4183, 0.4466, 0.0769], ["C", "4a", 0.4252, 0.0756, 0.5289], ["Cl", "4a", 0.0864, 0.2387, 0.4648], ["Cl", "4a", 0.1989, 0.039, 0.8701]], "relaxed_in": "r²SCAN+rVV10", "starting_structure": "a measured one from the Crystallography Open Database"}, "values": {"refractive_index_at_long_wavelengths": 1.99, "electronic_permittivity": 3.98, "refractive_index_at_589_nm": 2.09, "refractive_index_at_589_nm_by_polarisation": {"at 24° from c": 1.65, "at 20° from a": 2.26, "along b": 2.29}, "birefringence_at_long_wavelengths": 0.541, "birefringence_at_589_nm": 0.639, "abbe_number": 14, "onset_of_direct_absorption_at_1_per_μm_eV": 3.55, "onset_above_band_gap_eV": 0.11, "onset_of_direct_absorption_at_10_per_μm_eV": 3.74, "direct_absorption_at_589_nm_per_μm": 0, "efficiency_of_an_ideal_solar_cell_0.5_μm_thick_by_direct_absorption_percent": 1.1}, "ground_state": {"method": "r²SCAN+rVV10", "program": "dft", "energy_above_hull_meV_per_atom": 229, "magnetic_order": "none"}, "notes_on_the_results": {"notes": ["Every transition is moved up by 0.75 eV, which makes the least direct gap 3.45 eV, as in HSE06. That is also its band gap, to within 0.02 eV.", "The transition across r²SCAN+rVV10's least direct gap, at a point near k = (0.74, 0, −0.24), is weak: its Kane energy 2|p|²/m is 0.03 eV, as a mean over polarisations. The first transition at that point whose mean Kane energy is 1 eV or more lies 0.71 eV higher.", "Some polarisation reaches 1 per μm at 3.48 eV, and at 3.67 eV all of them do, a spread of 0.19 eV. The first polarisation lies at 40° from a and the last at 27° from c, 81° apart.", "Up to 10 eV, the mean ε₂, smoothed by 0.1 eV, has peaks of 3.9 at 4.7 eV, 4.7 at 5.1 eV, 6.3 at 6.1 eV and 2.1 at 8.8 eV.", "The remaining notes are on the crystal's structure and ground state.", "Its volume ends 6% smaller and its cell's c ends 6% shorter than in the measured structure from which it began. The calculation leaves out thermal and zero-point expansion."]}, "run_times": {"this_property": ["HSE06 single point with band energies (46 atoms, 3×3×3 k-mesh, bands at 8 k-points): 53 s on 32 vCPUs (Intel Xeon).", "r²SCAN+rVV10 single point with independent-particle optics (46 atoms, 30 k-points, 15-point k-mesh for the optics, 210 bands, k·p interpolation between the k-points): 45 s on 16 vCPUs (AMD EPYC).", "r²SCAN+rVV10 single point with independent-particle optics (46 atoms, 30 k-points, 1 k-point for the optics, 67 empty bands): 33 s on 16 vCPUs (AMD EPYC).", "Together these used 49 vCPU-minutes."]}}